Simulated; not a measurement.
{"formula": "MgCd5As2Cl6", "space_group": "P-3m1", "property": "band gap", "method": {"name": "HSE06, without phonons or spin–orbit coupling, but for the values that name the coupling", "program": "dft", "known_error": "In our tests on 150 semiconductors to which it gave 1 to 4 eV, HSE06 missed the measured gap by 0.3 eV on average, and was up to about 1 eV too narrow in ionic ones."}, "structure": {"cell": {"a": 7.618, "c": 7.194}, "sites": [["Mg", "1a", 0, 0, 0], ["Cd", "2d", "1/3", "2/3", 0.0141], ["Cd", "3f", 0.5, 0, 0.5], ["As", "2d", "1/3", "2/3", 0.6629], ["Cl", "6i", 0.1626, 0.8374, 0.1937]], "relaxed_in": "r²SCAN+rVV10", "starting_structure": "a calculated one, made by putting other elements into a structure from the Materials Project or the Crystallography Open Database and relaxing it with the learned potential PET-OMat"}, "values": {"band_gap_eV": 2.69, "gap_type": "indirect", "valence_top_at": "L", "conduction_bottom_at": "Γ", "least_direct_gap_eV": 2.82, "least_direct_gap_at": "Γ", "band_gap_with_spin_orbit_eV": 2.69}, "ground_state": {"method": "r²SCAN+rVV10", "program": "dft", "energy_above_hull_meV_per_atom": 27, "band_gap_eV": 2.18, "magnetic_order": "none"}, "notes_on_the_results": {"notes": ["Spin–orbit coupling doesn't change the gap in r²SCAN on this structure, and so is taken not to change HSE06's."]}, "run_times": {"this_property": ["HSE06 single point with band energies (14 atoms, 36 k-points, bands at 2 k-points): 36 s on 16 vCPUs (AMD EPYC).", "r²SCAN single point, 2 runs (14 atoms): 10 s (36 k-points) and 20 s (150 k-points) on 4 vCPUs (Intel Xeon).", "r²SCAN single point with band energies, 2 runs (14 atoms, 36 k-points): 14 s (bands at 40 k-points) and 27 s (bands at 19 k-points) on 4 vCPUs (Intel Xeon).", "r²SCAN+SOC single point with band energies (14 atoms, 36 k-points, with a search for the band edges over many further k-points): 19 s on 16 vCPUs (Intel Xeon).", "Together these used 19 vCPU-minutes.", "Of these, the runs added for a study of the band edges with spin–orbit coupling (methods run: r²SCAN, r²SCAN+SOC) used 9.8 vCPU-minutes.", "A calculation may also rest on runs that weren't added for it."]}}